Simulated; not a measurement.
{"formula": "Ca3MnCl8", "space_group": "R-3m", "property": "effective masses", "method": {"name": "r²SCAN+U+rVV10 without spin–orbit coupling or phonons, as the bare bands' conductivity masses, averaged over each edge's carriers at 300 K", "program": "The DFT code and BoltzTraP2 26.3.1", "known_error": "We have no test on magnets, whose masses depend strongly on the functional and the U."}, "notes": ["A carrier's mass is the harmonic mean over directions.", "The distance to the next band is the least at one k-point, among the states within 0.1 eV of the edge.", "The masses are averaged over magnetic domains.", "The moments are held in their order, which a real crystal may have lost at 300 K. Another order, even of nearly the same energy, can halve or double a heavy mass.", "These masses can depend strongly on the U, and with the same U two codes differed by a quarter in one of our tests. Real carriers in such a crystal may hop as small polarons, which are left out.", "The remaining notes are on the crystal's structure and ground state.", "In our tests on five chlorides and bromides, the gap in r²SCAN with a U was up to 1.5 eV too narrow.", "r²SCAN+U+rVV10 can choose the wrong magnetic order, or give one to a crystal that really has none."], "structure": {"cell": {"a": 7.982, "c": 17.13}, "sites": [["Ca", "9d", 0.5, 0, 0.5], ["Mn", "3b", 0, 0, 0.5], ["Cl", "6c", 0, 0, 0.2486], ["Cl", "18h", 0.1574, 0.8426, 0.5809]], "relaxed_in": "r²SCAN+U+rVV10 (U = 1.7 eV on Mn)", "starting_structure": "a calculated one from the Alexandria database"}, "values": {"electron_mass_mₑ": 1.0, "electron_masses_by_direction_mₑ": {"in the ab plane": 0.84, "along c": 2.1}, "electron_density_of_states_mass_mₑ": 0.98, "effective_density_of_conduction_states_at_300_K_per_cm3": 2.5e+19, "distance_to_the_next_conduction_band_of_its_spin_eV": 0.1, "hole_mass_mₑ": 2.7, "hole_masses_by_direction_mₑ": {"in the ab plane": 3.0, "along c": 2.2}, "hole_density_of_states_mass_mₑ": 3.6, "effective_density_of_valence_states_at_300_K_per_cm3": 1.7e+20, "distance_to_the_next_valence_band_of_its_spin_eV": 0.09}, "ground_state": {"method": "r²SCAN+U+rVV10", "program": "dft", "energy_above_hull_meV_per_atom": 34, "magnetic_order": "antiferromagnetic"}, "notes_on_the_results": {"notes": ["The magnetic cell is twice as large as the crystal's primitive cell. That folds the bands, so the next band can be the same one, brought from another wavevector.", "The remaining notes are on the crystal's structure and ground state.", "The spins lie 7.3 Å or more apart and hardly couple, so they would be paramagnetic at all but the lowest temperatures."]}, "run_times": {"this_property": ["r²SCAN+U+rVV10 single point with band energies, 6 runs (24 atoms, 108 k-points, spin-polarised): from 24 s (bands at 1 k-point) to 2.2 min (bands at 260 k-points) on 16 vCPUs, summing to 8.0 min.", "BoltzTraP2, band interpolation and Boltzmann transport (24 atoms, 12 bands, 448 irreducible k-points): 5 s on 4 vCPUs (AMD EPYC).", "Together these used 2.1 vCPU-hours."]}}